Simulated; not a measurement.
{"formula": "CrNi14Ga", "space_group": "P4/mmm", "property": "Bader charges", "method": {"name": "r²SCAN, with Bader's analysis of the density", "program": "our DFT code", "known_error": "In our tests on over 100 crystals, our DFT code's and VASP's mean charges of an element differed by 0.01 e in the median, and by about 0.3 e at most, in perchlorates, where our DFT code's match a calculation with all the electrons."}, "notes": ["Sites are numbered by element in the order of the structure's list, and are given only where an element's atoms differ by 0.05 e or more.", "A Bader charge is not an oxidation state: in a salt it's usually smaller, and in an alloy it also counts how the atoms share the space.", "Our own script averages the atoms' charges, and gives any maximum of the density on a bond between two like atoms of a non-metal or metalloid to those atoms.", "Electrons between the atoms, as in an electride, count as an atom's unless the density has a maximum there.", "The remaining notes are on the crystal's structure and ground state.", "r²SCAN puts the magnetic metals Cr, Fe and Co too low in energy beside many of their compounds, so one that has been made can seem unstable, most of all where that element is among its competing phases.", "r²SCAN can give a metal moments that are too large, or that the real one lacks, and can choose the wrong order."], "structure": {"cell": {"a": 4.96, "c": 7.034}, "sites": [["Cr", "1a", 0, 0, 0], ["Ni", "1b", 0, 0, 0.5], ["Ni", "1d", 0.5, 0.5, 0.5], ["Ni", "2e", 0, 0.5, 0.5], ["Ni", "2f", 0, 0.5, 0], ["Ni", "8r", 0.2493, 0.2493, 0.2551], ["Ga", "1c", 0.5, 0.5, 0]], "relaxed_in": "r²SCAN", "starting_structure": "a calculated one from the Alexandria database"}, "values": {"mean_charges_e": {"Cr": 0.83, "Ni": -0.09, "Ga": 0.45}, "charges_of_unlike_sites_e": {"Ni1": 0.06, "Ni2": -0.02, "Ni3": 0.0, "Ni4": -0.21, "Ni5": -0.11}, "mean_basin_volumes_Å3": {"Cr": 9.8, "Ni": 10.9, "Ga": 10.9}}, "ground_state": {"method": "r²SCAN", "program": "our DFT code", "energy_above_hull_meV_per_atom": 23, "magnetic_order": "ferrimagnetic"}, "run_times": {"this_property": ["Our DFT code, r²SCAN single point with Bader charges (16 atoms, 1,210 k-points, spin-polarised): 82 s on 16 vCPUs (AMD EPYC)."]}}